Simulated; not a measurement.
{"formula": "ZnPtO3", "space_group": "R-3", "property": "band gap", "method": {"name": "HSE06, without phonons or spin–orbit coupling, but for the values that name the coupling", "program": "dft", "known_error": "We have no test on such crystals, and in our tests on nine compounds of Pd, Pt or Ir without moments, none an oxide, fluoride or chloride, HSE06 missed the measured gap by 0.3 eV on average, either way."}, "notes": ["If this gap lies between the filled and the empty d levels of Pt, excitations within that shell can absorb light far below it.", "HSE06's band edges were sought on its k-mesh, at points where the ground state's bands lie at or near their edges, and where its own levels pointed to a narrower gap. So a place that symmetry doesn't fix is usually taken from those bands, and is only rough.", "The change that spin–orbit coupling makes to the gap is from HSE06 made self-consistent with it.", "Coordinates of k are in the reciprocal axes of the conventional cell."], "structure": {"cell": {"a": 5.228, "c": 13.752}, "sites": [["Zn", "6c", 0, 0, 0.1297], ["Pt", "6c", 0, 0, 0.3409], ["O", "18f", 0.0128, 0.3125, 0.2524]], "relaxed_in": "r²SCAN", "starting_structure": "a calculated one from the Alexandria database"}, "values": {"band_gap_eV": 3.31, "gap_type": "indirect", "valence_top_at": "near k = (0.33, 0.06, 1.1)", "conduction_bottom_at": "near k = (0.15, 0.39, 0.94)", "least_direct_gap_eV": 3.46, "least_direct_gap_at": "near k = (0.11, 0.43, 0.89)", "band_gap_with_spin_orbit_eV": 3.32, "least_direct_gap_with_spin_orbit_eV": 3.48}, "ground_state": {"method": "r²SCAN", "program": "dft", "energy_above_hull_meV_per_atom": 40, "band_gap_eV": 2.03, "band_gap_with_spin_orbit_eV": 2.01, "magnetic_order": "none"}, "run_times": {"this_property": ["HSE06 single point with band energies, 2 runs (10 atoms): 10 s (98 k-points, bands at 5 k-points) and 11 s (50 k-points, bands at 3 k-points) on 16 vCPUs (AMD EPYC).", "HSE06+SOC single point with band energies (10 atoms, 50 k-points, bands at 3 k-points): 55 s on 16 vCPUs (AMD EPYC).", "Together these used 20 vCPU-minutes."]}}